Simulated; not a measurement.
{"formula": "RbNaSiS3", "space_group": "P-1", "property": "relaxed structure and formation energy", "method": {"name": "r²SCAN+rVV10", "program": "dft"}, "notes": ["The hull is built from a list of measured and predicted phases of these elements, in the same method. Most of those were relaxed by a learned potential and then loosely by DFT, which in a few left the potential's cell as it was.", "A label such as S1 counts that element's sites, in the structure's order.", "The formation energy is relative to bcc Rb, bcc Na, diamond Si and orthorhombic S₈.", "Our list of phases has no other structure of this formula, so none was compared.", "The gap in r²SCAN+rVV10 is typically 20 to 30% too narrow, by our tests."], "values": {"formation_energy_eV_per_atom": -1.246, "energy_above_hull_meV_per_atom": 10, "cohesive_energy_eV_per_atom": 3.91, "band_gap_eV": 3.45, "gap_is_direct": false, "least_direct_gap_eV": 3.53, "density_g_per_cm3": 2.52, "volume_Å3_per_atom": 25.55, "magnetic_order": "none", "dimensions_of_bonding": 3, "is_polar": false, "nearest_neighbours_Å": {"Si–S": 2.07, "Na–S": 2.82, "Rb–S": 3.28}, "neighbours": {"Rb": "8 S (6 at 3.28 to 3.41 and 2 at 3.85 to 3.98 Å) [1 more S at 4.30 Å]", "Na": "5 S at 2.82 to 2.98 Å [distorted NaS₅ trigonal bipyramid]", "Si": "4 S at 2.07 to 2.21 Å [SiS₄ tetrahedron, angles 94 to 115°]", "S1": "1 Si at 2.07 Å, 2 Na at 2.82 and 2.85 Å and 2 Rb at 3.28 and 3.31 Å", "S2": "2 Si at 2.20 and 2.21 Å (86° apart), 1 Na at 2.98 Å and 3 Rb (1 at 3.41, 1 at 3.85 and 1 at 3.98 Å)", "S3": "1 Si at 2.08 Å, 2 Na at 2.82 and 2.88 Å and 3 Rb (1 at 3.34, 1 at 3.36 and 1 at 3.41 Å)"}, "shortest_distances_of_other_pairs_Å": {"Si–Si": 3.02, "Na–Si": 3.32, "Na–Na": 3.95}, "lowest_mixture_of_other_formulas": [{"formula": "Na2SiS3", "space_group": "P2_1/c", "share_of_atoms": 0.5, "formation_energy_eV_per_atom": -1.192, "structure_is_by_analogy": true}, {"formula": "Rb2SiS3", "space_group": "C2/m", "share_of_atoms": 0.5, "formation_energy_eV_per_atom": -1.32, "structure_is_from": "the Materials Project"}], "energy_above_that_mixture_meV_per_atom": 10}, "structure": {"cell": {"a": 6.681, "b": 7.021, "c": 7.487, "alpha": 79.95, "beta": 74.74, "gamma": 65.15}, "sites": [["Rb", "2i", 0.196, 0.4355, 0.1903], ["Na", "2i", 0.4326, 0.7908, 0.3885], ["Si", "2i", 0.1385, 0.9342, 0.8097], ["S", "2i", 0.1775, 0.1501, 0.592], ["S", "2i", 0.2207, 0.9824, 0.0615], ["S", "2i", 0.3013, 0.6206, 0.7483]], "relaxed_in": "r²SCAN+rVV10", "before_relaxation": {"source": "a calculated one from the Open Quantum Materials Database", "space_group": "P-1", "cell": {"a": 6.817, "b": 7.04, "c": 7.945, "alpha": 77.58, "beta": 69.84, "gamma": 65.21}, "sites": [["Rb", "2i", 0.1943, 0.4308, 0.19], ["Na", "2i", 0.4449, 0.7849, 0.3987], ["Si", "2i", 0.1369, 0.9344, 0.8137], ["S", "2i", 0.1719, 0.1495, 0.5914], ["S", "2i", 0.2226, 0.9892, 0.0394], ["S", "2i", 0.3067, 0.6186, 0.7575]]}}, "notes_on_the_results": {"notes": ["DFT reaches this structure both by itself and after a learned potential has taken the relaxation's first steps. No distortion of lower symmetry was looked for, except any that an order of spins or orbitals brings, so the crystal may be unstable against one.", "Through its 5 S, Na shares edges with 2 Na and 1 Si, and corners with 4 Si. Through its 4 S, Si shares edges with 1 Na and 1 Si, and corners with 4 Na. That count leaves out Rb.", "No moments survive from a start with parallel spins.", "The band gap is indirect, from the zone-boundary point k = (0.5, 0.5, 0) to a point near k = (0.2, −0.38, 0.06). The least direct gap lies at a point near k = (0.2, −0.37, 0.04). Here k is in the reciprocal axes of the conventional cell."], "on_the_method": {"known_error": "On compounds with a large volume per atom in our tests, it missed measured formation enthalpies by 0.06 eV per atom and volumes by 1.7% on average. Its competing phases and elements may have used any of our builds. Put on one zero, their energies agreed within 0.13 meV per atom in nine of ten, but about one magnetic run in fifty ended in another state."}}, "run_times": {"relaxation_and_ground_state": ["The learned potential PET-MAD, first guess at the structure, which DFT may not use (12 atoms): 13 s on 4 vCPUs (AMD EPYC).", "r²SCAN+rVV10 single point, 3 runs (12 atoms): from 7 s to 15 s (both of those: 36 k-points, spin-polarised) on 16 vCPUs, summing to 29 s.", "r²SCAN+rVV10 relaxation, 3 runs (12 atoms): from 7 s (3×3×3 k-mesh, 7 steps) to 15 s (36 k-points, 7 steps) on 16 vCPUs, summing to 34 s.", "r²SCAN+rVV10 single point with band energies, 3 runs (12 atoms, 36 k-points): from 8 s (bands at 30 k-points) to 12 s (bands at 51 k-points) on 16 vCPUs (Intel Xeon), summing to 29 s.", "Together these used 25 vCPU-minutes."]}}